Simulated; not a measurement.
{"formula": "Li4BiInO6", "space_group": "C2", "property": "refractive index and optical absorption", "method": {"name": "r²SCAN by independent particles, moved to HSE06's gap, without excitons, local fields, phonons or spin–orbit coupling", "program": "dft", "known_error": "In our tests on 54 crystals with direct gaps over 1.2 eV, it missed the refractive index measured below the gap by 3% on average, while Abbe numbers were about a quarter too high, and absorption near the edge was often only half the measured."}, "notes": ["If p, d or f levels of Bi form a band edge, spin–orbit coupling mixes them, which can brighten a weak or forbidden transition, though not one that parity forbids, and can shrink the spread between polarisations.", "The onsets share the error of HSE06's gap. In our tests on 31 oxides and halides of Zn, Cd, Ga, In, Ge, Sn or Sb, HSE06's gap was nearly always narrower than the measured one, by 0.55 eV on average.", "The remaining notes are on the crystal's structure and ground state.", "The gap of an oxide of Zn, Cd, In or tetravalent Sn in r²SCAN is often half the real one."], "structure": {"cell": {"a": 5.415, "b": 9.357, "c": 5.283, "beta": 110.03}, "sites": [["Li", "2a", 0, 0, 0], ["Li", "2a", 0, 0.3113, 0], ["Li", "2a", 0, 0.6508, 0], ["Li", "2b", 0, 0.1549, 0.5], ["Bi", "2b", 0, 0.488, 0.5], ["In", "2b", 0, 0.8224, 0.5], ["O", "4c", 0.2351, 0.6509, 0.7451], ["O", "4c", 0.241, 0.4868, 0.262], ["O", "4c", 0.2457, 0.33, 0.742]], "relaxed_in": "r²SCAN", "starting_structure": "a calculated one from the Open Quantum Materials Database"}, "values": {"refractive_index_at_long_wavelengths": 1.95, "electronic_permittivity": 3.79, "refractive_index_at_589_nm": 2.0, "refractive_index_at_589_nm_by_polarisation": {"at 34° from c": 1.99, "along b": 2.01, "at 14° from a": 2.01}, "birefringence_at_long_wavelengths": 0.027, "birefringence_at_589_nm": 0.025, "abbe_number": 23, "onset_of_direct_absorption_at_1_per_μm_eV": 3.71, "onset_above_band_gap_eV": 0.3, "onset_of_direct_absorption_at_10_per_μm_eV": 4.16, "direct_absorption_at_589_nm_per_μm": 0, "efficiency_of_an_ideal_solar_cell_0.5_μm_thick_by_direct_absorption_percent": 0.5}, "ground_state": {"method": "r²SCAN", "program": "dft", "energy_above_hull_meV_per_atom": 0, "magnetic_order": "none"}, "notes_on_the_results": {"notes": ["Every transition is moved up by 0.99 eV, which makes the least direct gap 3.58 eV, as in HSE06. The band gap in HSE06 is 3.41 eV, and without phonons nothing is absorbed between the two.", "The transition across r²SCAN's least direct gap, at Γ, is weak: its Kane energy 2|p|²/m is 0.23 eV, as a mean over polarisations. The first transition at that point whose mean Kane energy is 1 eV or more lies 0.36 eV higher.", "Some polarisation reaches 1 per μm at 3.65 eV, and at 3.91 eV all of them do, a spread of 0.25 eV. The first polarisation lies at 42° from c and the last along b, 90° apart.", "Up to 11 eV, the mean ε₂, smoothed by 0.1 eV, has peaks of 2.6 at 4.6 eV, 1.8 at 6.1 eV, 5.0 at 7.9 eV and 4.6 at 9.9 eV."]}, "run_times": {"this_property": ["HSE06 single point with band energies (12 atoms, 80 k-points, bands at 6 k-points): 11 s on 16 vCPUs (AMD EPYC).", "r²SCAN single point with independent-particle optics (12 atoms, 150 k-points, 69 bands, k·p interpolation between the k-points): 91 s on 4 vCPUs (Intel Xeon).", "r²SCAN single point with independent-particle optics (12 atoms, 150 k-points, 1 k-point for the optics, 18 empty bands): 37 s on 4 vCPUs (Intel Xeon).", "Together these used 11 vCPU-minutes."]}}